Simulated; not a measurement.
{"formula": "Nb2Co2Ga", "space_group": "Immm", "property": "Bader charges", "method": {"name": "r²SCAN, with Bader's analysis of the density", "program": "our DFT code", "known_error": "In our tests on over 100 crystals, our DFT code's and VASP's mean charges of an element differed by 0.01 e in the median, and by about 0.3 e at most, in perchlorates, where our DFT code's match a calculation with all the electrons."}, "notes": ["A Bader charge is not an oxidation state: in a salt it's usually smaller, and in an alloy it also counts how the atoms share the space.", "Our own script averages the atoms' charges, and gives any maximum of the density on a bond between two like atoms of a non-metal or metalloid to those atoms.", "Electrons between the atoms, as in an electride, count as an atom's unless the density has a maximum there.", "The remaining notes are on the crystal's structure and ground state.", "r²SCAN puts the magnetic metals Cr, Fe and Co too low in energy beside many of their compounds, so one that has been made can seem unstable, most of all where that element is among its competing phases."], "values": {"mean_charges_e": {"Nb": 1.05, "Co": -0.95, "Ga": -0.19}, "mean_basin_volumes_Å3": {"Nb": 14.6, "Co": 13.9, "Ga": 13.9}}, "structure": {"cell": {"a": 3.887, "b": 4.982, "c": 7.309}, "sites": [["Nb", "4i", 0, 0, 0.2954], ["Co", "4g", 0, 0.2706, 0], ["Ga", "2b", 0, 0.5, 0.5]], "relaxed_in": "r²SCAN", "starting_structure": "a calculated one from the Alexandria database"}, "ground_state": {"method": "r²SCAN", "program": "our DFT code", "energy_above_hull_meV_per_atom": 149, "magnetic_order": "none"}, "run_times": {"this_property": ["Our DFT code, r²SCAN single point with Bader charges (5 atoms, 1,280 k-points): 25 s on 4 vCPUs (AMD EPYC)."]}}